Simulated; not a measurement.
{"step": "Si• + H₂O → Si–OH + H", "site": "a dangling bond on Si, backed by two Si and one O", "place": "0.4 Å into the Si from interface 1, the upper (001) face of Si under HfO₂", "stack": "HfO₂ on Si(001)", "series": ["a molecule that passivates one dangling bond and frees an H atom (at H113, a dangling bond on Si, backed by two Si and one O) in a stack of HfO₂ on Si(001), by the molecule", "the step X• + H₂O → X–OH + H (X is the site's own atom), at the dangling bonds in a stack of HfO₂ on Si(001)"], "model": "The clean cell has 237 atoms and is 10.9 × 10.9 Å in the plane. It repeats 17 Å of Si and 14 Å of amorphous HfO₂, with no vacuum. The cell is a periodic stack of 17 Å of Si(001), at its own r²SCAN lattice in the plane, and 14 Å of amorphous HfO₂, of about 10.0 g/cm³. The channel's two faces have 24 Si–O and 4 Si–H bonds, and 2 Si–Si between their own atoms. The film has just enough oxygen to close every shell. The learned potentials NEP89 and PET-MAD melted the film and cooled it over about 160 ps, with restraints that kept the faces' chosen bonds, the layers and a small dipole, and kept it from crystallising. It was chosen from several such quenches for a clean gap and a weak field in the channel, in r²SCAN. r²SCAN made and undid 24 defects in it, to let it settle, and relaxed its atoms and its period. A real interface has many local structures, and this is only one model.", "method": "Plane-wave PAW DFT in our DFT code, with waves that fade out about a cutoff of 510 eV and end at 561, the one k-point (¼, ¼, ¼) and 0.01 eV of Gaussian smearing. A model of springs sketched routes for this step, with its possible partners and the sides from which they meet. A learned potential followed those, and proposed 3 routes. The meta-GGA r²SCAN took a single point at each one's top, and relaxed the ends of each, with all atoms free in a fixed lattice. It ran a climbing-image nudged elastic band of five inner images on 2 of them, and the one with about the lowest top is given, with a preference for the named bonds and for low ends. The screened hybrid HSE06 then relaxed that route's ends and band again. The values in the double range-separated hybrid HISS and the long-range corrected hybrid LC-ωPBE are single points on HSE06's structures. The values in r²SCAN+rVV10 and the GGA RPBE are single points on r²SCAN's structures. The periodic images of each stage's fitted dipole are removed by this study's own model of layered dielectrics. Every functional's start, top and end were solved with a search for lower electronic states. This is one step at one site of one model, and another mechanism can be lower. The energies have no vibrations, tunnelling or temperature.", "known_errors": "Against 10 measured activation energies of H₂'s reaction with dangling bonds and of the H's loss, with zero-point terms, HSE06 was 0.35 eV off on average (16% of their size). That missed our marks, but beat predicting no change between like cases. The others' mean misses were: HISS 0.36 eV (17%), r²SCAN 0.39 eV (18%). At the Si and Ge of a channel, its barriers counted from H₂ in the gas were on average 0.33 eV too low (21%), and its energies to free an H atom 0.48 eV too high (18%). Some of the measured barriers count from H₂ dissolved in the oxide, which could move that first error by 0.1 eV (6%) either way. Those are all in Si, SiGe, SiC or SiO₂, and no other material's, passivant's or step's energy was checked. In 162 cases drawn at random, a wider search from another seed found a top over 0.1 eV lower in r²SCAN for 11, by up to 1.05 eV (65% of its barrier). In 124 cases, VASP's r²SCAN barrier on the same structures differed by 0.01 eV on average (0.9%). A site alone was relaxed once from the clean stack's structure, with no search for lower forms. ", "notes": ["In HSE06 and r²SCAN the H that is given off ends bonded to Si93 and Si102, and not as a free atom.", "In HSE06 the program warned that an end may lie above its minimum, which would make the barrier from it too low.", "In HSE06 the path passes a well of at least 0.21 eV, so it is more than one step, and only one of its tops was climbed.", "In HSE06 the path dips at least 0.21 eV under its start on that side of the top, so the barrier from that dip is higher.", "HSE06's band came to another top than r²SCAN's, with an atom over 0.7 Å away. So their barriers differ by the route as well as by the functional, and the top's vibrations aren't those of HSE06's."], "conventions": "The reaction energy is the end's less the start's. Each is this route's own local minimum, with the reactants or the products side by side, and their lowest form can lie well under it. Atoms keep their numbers in the clean stack, but for added ones and the site's own H, which follow those, and z runs across the layers. Each near atom is given in one periodic image, so a bond may cross the cell's edge. An IAO charge is an atom's charge in our DFT code's intrinsic atomic orbitals.", "bonds_in_HSE06": {"broken": ["Si93–Si102", "Hf146–O238", "Hf163–O238", "O238–H240"], "formed": ["Si93–H240", "Si102–O238", "Si102–H240"]}, "barrier_eV": {"HSE06": 0.6, "HISS": 0.69, "LC-ωPBE": 0.71, "r²SCAN": 1.32, "r²SCAN+rVV10": 1.3, "RPBE": 1.1}, "reverse_barrier_eV": {"HSE06": 0.89, "HISS": 0.95, "LC-ωPBE": 0.77, "r²SCAN": 1.65, "r²SCAN+rVV10": 1.62, "RPBE": 1.47}, "reaction_energy_eV": {"HSE06": -0.29, "HISS": -0.26, "LC-ωPBE": -0.06, "r²SCAN": -0.33, "r²SCAN+rVV10": -0.32, "RPBE": -0.37}, "eV over the neutral dangling bond alone and H₂O in the gas": {"start": {"HSE06": -0.13, "HISS": -0.21, "LC-ωPBE": -0.21, "r²SCAN": -0.38, "r²SCAN+rVV10": -0.6, "RPBE": 0.43}, "top": {"HSE06": 0.47, "HISS": 0.48, "LC-ωPBE": 0.49, "r²SCAN": 0.93, "r²SCAN+rVV10": 0.7, "RPBE": 1.52}, "end": {"HSE06": -0.42, "HISS": -0.47, "LC-ωPBE": -0.27, "r²SCAN": -0.72, "r²SCAN+rVV10": -0.92, "RPBE": 0.06}}, "agreement_of_the_functionals": {"all_give_the_reaction_energy_one_sign": true}, "paths": {"HSE06": {"distance_along_it_angstrom": [0.0, 3.45, 5.23, 7.73, 9.03, 10.66, 13.45], "uncorrected_energy_eV": [0.0, -0.21, 0.59, -0.14, -0.19, -0.25, -0.29], "lengths_angstrom": {"Si93–Si102": [2.36, 2.31, 2.34, 2.6, 2.69, 2.33, 3.25], "Si93–H240": [2.76, 4.02, 3.16, 2.05, 2.12, 2.84, 1.75], "Si102–O238": [3.1, 1.86, 1.7, 1.63, 1.63, 1.63, 1.62], "Si102–H240": [2.12, 2.45, 2.44, 1.54, 1.52, 1.48, 1.51], "Hf146–O238": [2.51, 3.3, 3.24, 3.14, 3.26, 3.23, 3.19], "Hf163–O238": [2.44, 3.57, 3.56, 3.45, 3.38, 3.42, 3.55], "O238–H240": [0.99, 0.99, 1.19, 2.41, 2.56, 2.58, 2.39]}}, "r²SCAN": {"distance_along_it_angstrom": [0.0, 1.83, 3.41, 4.71, 6.61, 8.28, 10.42], "uncorrected_energy_eV": [0.0, 0.22, 0.32, 1.31, -0.19, -0.16, -0.34], "lengths_angstrom": {"Si93–Si102": [2.36, 2.36, 2.35, 2.35, 2.35, 2.44, 3.23], "Si93–H240": [2.8, 3.25, 3.13, 3.19, 2.85, 2.58, 1.72], "Si102–O238": [3.07, 2.91, 2.87, 2.2, 1.65, 1.64, 1.62], "Si102–H240": [2.08, 2.12, 2.12, 1.58, 1.47, 1.5, 1.52], "Hf146–O238": [2.47, 2.3, 2.33, 2.68, 3.07, 3.07, 3.18], "Hf163–O238": [2.45, 3.14, 3.63, 3.86, 3.91, 3.37, 3.52], "O238–H240": [1.0, 0.99, 0.99, 1.6, 2.35, 2.45, 2.39]}}}, "hydrogen's_vibrations_in_r²SCAN": {"moving_atoms_with_all_others_held": ["H240"], "harmonic_modes_per_cm": {"start": [652, 1116, 2948], "top": [424, 523, 1654], "end": [608, 699, 1969]}, "note": "The top's unstable mode needs atoms that are held here, so it isn't among these, and the top's zero-point term keeps a mode too many.", "zero_point_energy_to_add_eV": {"barrier": {"H": -0.131, "D": -0.093}, "reverse_barrier": {"H": -0.042, "D": -0.03}, "reaction_energy": {"H": -0.089, "D": -0.063}}}, "rates": {"about": "Estimates as (kT/h) exp(−barrier/kT), with any zero-point term above, and with no entropy or tunnelling. They are for atoms that already lie as at that end, so the supply of a reactant isn't in them. A barrier under 0.15 eV has none, nor has a path with no top between its ends, or an end that is held or that lies over a dip. The isotope ratio is from the harmonic partition functions of the modes above. An error of 0.1 eV is a factor of 18 at 125 °C, and of 6 at 400 °C.", "forward at 125 °C": {"log10_per_second": {"r²SCAN": -2.1, "r²SCAN+rVV10": -1.9, "RPBE": 0.7}, "rate_over_that_with_D_for_every_moving_H": 2.6}, "forward at 400 °C": {"log10_per_second": {"r²SCAN": 4.2, "r²SCAN+rVV10": 4.4, "RPBE": 5.9}, "rate_over_that_with_D_for_every_moving_H": 1.6}, "reverse at 125 °C": {"log10_per_second": {"HSE06": 2.2, "HISS": 1.4, "LC-ωPBE": 3.7, "r²SCAN": -7.4, "r²SCAN+rVV10": -7.1, "RPBE": -5.2}, "rate_over_that_with_D_for_every_moving_H": 1.3}, "reverse at 400 °C": {"log10_per_second": {"HSE06": 6.8, "HISS": 6.3, "LC-ωPBE": 7.7, "r²SCAN": 1.1, "r²SCAN+rVV10": 1.3, "RPBE": 2.5}, "rate_over_that_with_D_for_every_moving_H": 1.1}}, "electrons_in_HSE06": {"gap of Si, eV": 1.13, "start": {"iao_charges": {"O238": -0.67, "H239": 0.41, "H240": 0.33, "Si102": 0.5}, "hirshfeld_spins": {"Si102": 0.47, "Si93": 0.07}, "localised orbitals over the valence edge of Si": [{"eV": 1.33, "spin": "down", "filling": 0.0, "largest_shares": {"Si102": 0.24, "H240": 0.1, "Si93": 0.06, "Si94": 0.05}}]}, "top": {"iao_charges": {"O238": -0.7, "H239": 0.4, "H240": 0.14, "Si102": 0.98}, "hirshfeld_spins": {"H240": 0.24, "Hf163": 0.23, "O238": 0.14, "Si102": 0.05}, "localised orbitals over the valence edge of Si": [{"eV": 0.89, "spin": "up", "filling": 1.0, "largest_shares": {"H240": 0.39, "O238": 0.12, "Hf163": 0.1}}]}, "end": {"iao_charges": {"O238": -0.82, "H239": 0.38, "H240": -0.18, "Si102": 1.19}, "hirshfeld_spins": {"Si93": 0.28, "Si102": 0.07, "Si103": 0.05, "Si92": 0.04}, "localised orbitals over the valence edge of Si": [{"eV": 0.85, "spin": "up", "filling": 1.0, "largest_shares": {"Si93": 0.25, "H240": 0.07, "Si102": 0.04, "Si92": 0.04}}]}}, "ends_in_HSE06": {"start": [{"atom": "O238", "bonds_angstrom": {"H239": 0.969, "H240": 0.986, "Hf163": 2.443, "Hf146": 2.509}, "bond_angles_degrees": [83.0, 105.7, 109.3, 111.0, 121.2, 123.5]}, {"atom": "H239", "bonds_angstrom": {"O238": 0.969}}, {"atom": "H240", "bonds_angstrom": {"O238": 0.986}}, {"atom": "Si102", "bonds_angstrom": {"O107": 1.653, "Si94": 2.324, "Si93": 2.363}, "bond_angles_degrees": [112.3, 112.8, 115.5]}], "end": [{"atom": "O238", "bonds_angstrom": {"H239": 0.977, "Si102": 1.616}, "bond_angles_degrees": [119.5]}, {"atom": "H239", "bonds_angstrom": {"O238": 0.977}}, {"atom": "H240", "bonds_angstrom": {"Si102": 1.512, "Si93": 1.754}, "bond_angles_degrees": [169.4]}, {"atom": "Si102", "bonds_angstrom": {"H240": 1.512, "O238": 1.616, "O107": 1.644, "Si94": 2.318}, "bond_angles_degrees": [99.3, 103.1, 105.6, 114.9, 115.4, 115.6]}]}, "near_atoms_in_HSE06_angstrom": {"start": {"H240": [0.15, -0.06, -0.6], "O238": [0.3, 0.74, -0.04], "H239": [0.16, 1.53, -0.57], "Hf163": [-0.95, 1.09, 2.03], "Si102": [-0.23, -1.69, -1.89], "O199": [0.74, 0.01, 2.43], "O177": [-1.81, -0.8, 1.61], "O195": [0.89, 2.44, 1.54], "Hf146": [2.28, 1.01, 1.48], "O114": [-2.28, 1.97, 0.01], "O227": [2.69, -1.02, 1.31], "Si93": [-1.32, 0.14, -2.92], "O107": [-1.23, -2.83, -1.23], "O139": [0.26, -2.9, 1.44], "Si103": [-2.79, 1.34, -1.4], "O110": [3.12, 1.6, -0.24], "Hf185": [1.37, -1.81, 2.97], "O105": [-3.86, 0.12, -0.97], "O115": [-0.72, 3.69, -1.02], "Si99": [3.41, 1.99, -1.77], "Si94": [1.42, -2.63, -3.24], "O108": [2.75, -3.44, -0.45], "Si96": [1.64, 2.87, -3.07], "Si88": [0.15, 1.48, -4.28], "Hf236": [1.38, -4.47, 0.85], "Si101": [-2.34, -3.95, -1.75], "Hf141": [4.04, -2.44, 1.02], "Si104": [0.3, 4.44, -2.0], "Si85": [-2.6, -1.22, -4.38], "Si97": [2.5, -4.18, -1.9]}, "top, those over 0.1 Å from the start": {"H240": [0.0, 0.0, 0.0], "O238": [0.65, -0.82, -0.58], "H239": [1.37, -1.16, 0.03], "Hf163": [-1.0, 1.1, 1.94], "Si102": [-0.17, -1.59, -1.84], "O199": [0.71, -0.04, 2.35], "O177": [-1.88, -0.87, 1.65], "O195": [0.78, 2.33, 1.43], "O227": [2.59, -1.06, 1.17], "O107": [-1.18, -2.74, -1.2], "O115": [-0.87, 3.81, -1.13]}, "end, those over 0.1 Å from the start": {"H240": [-0.84, -0.8, -2.41], "O238": [0.61, -0.82, -0.52], "H239": [1.32, -1.15, 0.07], "Si102": [-0.03, -1.81, -1.63], "O199": [0.7, -0.09, 2.31], "O195": [0.74, 2.26, 1.42], "O114": [-2.13, 1.91, 0.08], "Si93": [-1.58, 0.58, -3.19], "O107": [-1.12, -2.9, -1.05], "O105": [-3.81, 0.15, -0.89], "O115": [-0.87, 3.8, -1.12], "Si88": [0.18, 1.6, -4.34]}}, "other_routes_in_r²SCAN": ["Its top lies 0.61 eV under the given one's, and in it O139–H239 also breaks, O238–H239 also forms and Si102–O238 doesn't change as named."], "run_times": ["r²SCAN relaxation in our DFT code (237 atoms): 120 s on 16 vCPUs (AMD EPYC).", "r²SCAN single point with a search for lower states in our DFT code, 5 runs (236 to 239 atoms): 243 to 773 s each on 16 vCPUs (AMD EPYC, Intel Xeon).", "sketches of the reaction's routes from a model of springs: 3 s on 2 vCPUs (Intel Xeon).", "searches for saddles and their ends with a learned potential, and not DFT (239 atoms): 144 s on one shared H100.", "r²SCAN single point in our DFT code, 3 runs (239 atoms): 135 to 208 s each on 16 vCPUs (AMD EPYC, Intel Xeon, Intel Xeon 6975P-C).", "r²SCAN relaxation of a reaction's end in our DFT code, 7 runs (236 to 239 atoms): 330 to 933 s each on 16 vCPUs (AMD EPYC 9755, Intel Xeon).", "r²SCAN elastic band in our DFT code, 2 runs (239 atoms): 2,465 to 2,625 s each on 32 vCPUs (AMD EPYC).", "HSE06 relaxation in our DFT code (237 atoms): 712 s on 16 vCPUs (AMD EPYC).", "HSE06 single point with a search for lower states in our DFT code (237 atoms): 1,194 s on 32 vCPUs (AMD EPYC).", "HSE06 relaxation of a reaction's end in our DFT code, 2 runs (239 atoms): 34 to 39 s each on one H100.", "HSE06 elastic band in our DFT code (239 atoms): 1,196 s on one H100.", "HSE06 single point with a search for lower states in our DFT code, 3 runs (239 atoms): 55 to 100 s each on one H100.", "HSE06 relaxation of a reaction's end in our DFT code (236 atoms): 29 s on one H200.", "HSE06 single point with a search for lower states in our DFT code (236 atoms): 47 s on one H200.", "HISS single point with a search for lower states in our DFT code, 3 runs (239 atoms): 70 to 118 s each on one H100.", "HISS single point with a search for lower states in our DFT code (237 atoms): 1,365 s on 32 vCPUs (AMD EPYC).", "HISS single point with a search for lower states in our DFT code (236 atoms): 64 s on one H200.", "RPBE single point with a search for lower states in our DFT code, 5 runs (236 to 239 atoms): 197 to 450 s each on 16 vCPUs (AMD EPYC, AMD EPYC 9755).", "r²SCAN+rVV10 single point with a search for lower states in our DFT code, 5 runs (236 to 239 atoms): 256 to 1,060 s each on 16 vCPUs (AMD EPYC, Intel Xeon Platinum 8488C).", "LC-ωPBE single point with a search for lower states in our DFT code, 3 runs (239 atoms): 132 to 227 s each on one H100.", "LC-ωPBE single point with a search for lower states in our DFT code, 2 runs (236 to 237 atoms): 120 to 148 s each on one H200.", "r²SCAN displacements of hydrogen in our DFT code, 3 runs (239 atoms): 805 to 1,582 s each on 16 vCPUs (Intel Xeon)."]}